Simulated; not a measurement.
{"material": "amorphous SiO₂/largely crystalline HfO₂ with an oxide layer of 75% Sc and 25% La", "family": "dipole layers between amorphous silica and largely crystalline hafnia", "design": {"dopant": "La", "codopant": "Sc", "share": 75}, "added_cations_1e14_per_cm2": {"La": 1.81, "Sc": 5.44}, "method": "Learned potentials made this structure. NEP89 quenched the two films, and PET-MAD relaxed them, and then, with every mass set to 25 u, melted the middle of the stack at 5000 K, held it at 3200 K for 4.5 ps, cooled it to 1400 K in 9 ps and then to 100 K, and relaxed it. r²SCAN at 500 eV (PAW, Γ point, dipole correction) then relaxed it for up to 12 steps, towards 0.12 eV/Å. Atoms tagged 0 stayed where the potentials put them, and those tagged 2 moved as one body. The undoped stacks' and crystalline oxides' values were calculated beforehand in the DFT code, with the same PAW files. A threshold shift is the vacuum step of a blank, which is the same stack with a layer of HfO₂, less this stack's.", "check_against_measurements": "This method missed its check: for six elements, differences between mean shifts were 0.32 V off, where 0.25 was allowed and predicting no change gives 0.44. That supports a large change's direction, and not its size. The other quantities are unchecked. Measured with Sc alone, in other stacks: −0.05 V for a whole film of its oxide, with fixed charge taken out (Adachi et al., ECS Transactions 11(4), 157, 2007).", "limits": "There is no silicon channel, gate metal or fixed charge, and the layer was put at the interface by hand. The potentials have no explicit long-range electrostatics. PET-MAD's energies favour large dipoles more than r²SCAN's do, so it probably exaggerates differences between layers. The slab's free faces can set its gap. The melt's height is fixed by an assumed volume for each oxide, which the added thickness mostly repeats.", "note": "This is one small glass. Its step scatters from glass to glass by 0.6 to 1.2 V, depending on the layer, so only the mean of many is a prediction. A state's shares are as the DFT code divides it among the atoms, and another division would give other shares.", "zero_of_the_shifts": "The blank only adds HfO₂ to HfO₂, which should shift nothing, yet its vacuum step lies 0.26 ± 0.05 V from that of the stack with no layer, for an unknown cause. So the zero of these shifts is unsure by about that much, and those from the blank were mostly more negative than the measured ones.", "threshold_shift_of_all_cells_V": {"mean": -0.344, "standard_error": 0.061, "cells": 128, "mean_from_the_stack_with_no_layer": -0.079}, "r2SCAN": {"vacuum_step_hafnia_less_silica_eV": -0.747, "slab_gap_eV": 3.849, "highest_filled_state_shares": {"O": 0.95, "Si": 0.0, "Hf": 0.05, "Sc": 0.0, "La": 0.0}, "lowest_empty_state_shares": {"O": 0.25, "Si": 0.02, "Hf": 0.01, "Sc": 0.53, "La": 0.19}, "threshold_shift_V": -0.675, "largest_force_left_eV_per_angstrom": 0.101, "dopants": {"La": {"effective_coordination_number": 4.41, "oxygen_bond_angstrom": 2.369, "share_of_its_oxygens_on_Si": 0.89, "share_of_its_oxygens_on_Hf": 0.0}, "Sc": {"effective_coordination_number": 4.41, "oxygen_bond_angstrom": 2.044, "share_of_its_oxygens_on_Si": 0.5, "share_of_its_oxygens_on_Hf": 0.5}}, "Si_O_Si_bridges": 40, "oxygens_on_one_Si": 16, "O_O_bonds": 0}, "structure_from_the_learned_potentials": {"cell_angstrom": [10.5, 10.5, 29.0], "elements": "O O Si O O O O O O Si Si O Si Si Si O O O Si O O O Si O O O Si Si O O Si O O O Si O Si O O Si O O O O O Si O Si O Si Si O O Si Si Si O O O O O Si O O O O Si Si O O O O Hf Hf O Hf O O Hf O Hf O O Hf Hf O Hf O Hf O O O O O O Hf O O O O O Hf O Hf O O Hf Hf O O Hf O O O O O O O O O Hf O O O O Hf O O Hf Hf Hf O O Hf O Hf Hf O O O O O Hf O Sc O O Sc O O O O Sc La Sc Sc O O La O O O O Sc", "tags": "10000100011111010100010000011110100100011101110110011100100100010010101011121212111122212122221111112211112121212221212212112212111122222222112211111111111111111111", "positions_angstrom": [[5.176, 4.096, 10.23], [2.27, 1.735, 8.473], [4.449, 5.534, 6.275], [8.019, 7.15, 5.283], [8.524, 3.012, 6.507], [10.266, 5.191, 10.587], [5.318, 6.712, 5.534], [0.569, 9.319, 8.723], [6.514, 10.289, 7.773], [2.898, 0.796, 9.678], [3.767, 9.482, 13.502], [5.842, 8.631, 9.852], [2.654, 4.518, 12.275], [4.606, 1.278, 15.496], [6.81, 8.898, 8.59], [7.172, 9.361, 11.991], [5.598, 1.404, 5.91], [8.342, 9.036, 9.212], [6.651, 0.181, 6.175], [6.735, 7.722, 7.48], [9.37, 0.597, 7.926], [4.927, 8.153, 18.045], [8.494, 4.187, 7.62], [1.124, 5.967, 8.398], [9.398, 8.479, 6.974], [2.342, 7.92, 7.252], [1.857, 1.486, 6.885], [9.716, 3.652, 10.233], [4.236, 1.5, 10.328], [2.156, 9.77, 13.371], [8.41, 9.072, 13.006], [7.057, 4.287, 8.32], [3.375, 5.659, 13.214], [2.818, 5.676, 6.181], [5.484, 4.293, 8.665], [3.617, 3.23, 12.134], [4.62, 2.615, 6.408], [8.17, 0.663, 5.738], [8.886, 5.684, 7.204], [7.684, 3.165, 12.293], [6.18, 2.535, 12.053], [8.783, 2.267, 13.058], [1.88, 10.378, 6.653], [3.494, 5.966, 15.888], [1.116, 7.361, 10.856], [1.147, 5.952, 10.058], [4.791, 5.529, 7.87], [3.031, 6.644, 14.488], [5.858, 7.07, 12.087], [1.972, 9.331, 7.886], [1.638, 6.504, 6.932], [2.359, 5.099, 10.758], [4.462, 2.834, 15.057], [4.835, 2.786, 11.158], [9.27, 1.555, 6.603], [6.573, 7.714, 5.861], [3.878, 8.034, 14.293], [0.367, 1.914, 6.326], [4.869, 4.063, 5.675], [8.213, 3.534, 10.801], [4.868, 2.918, 8.009], [9.285, 6.987, 6.321], [3.149, 9.836, 8.878], [8.409, 7.434, 13.327], [9.59, 3.572, 8.648], [6.321, 9.27, 5.388], [5.837, 8.561, 11.485], [9.541, 9.507, 8.23], [1.854, 0.419, 10.878], [3.066, 2.214, 6.088], [1.357, 0.272, 18.134], [0.346, 6.641, 5.93], [4.85, 4.3, 19.602], [8.421, 4.435, 19.579], [10.062, 0.523, 19.992], [3.093, 0.738, 22.18], [6.668, 0.468, 20.006], [8.343, 9.83, 21.701], [4.809, 9.515, 19.632], [6.592, 7.425, 23.715], [10.128, 1.745, 18.237], [10.04, 3.184, 19.684], [10.091, 5.619, 20.089], [6.502, 1.652, 18.242], [10.093, 5.986, 22.191], [3.089, 4.612, 23.665], [8.346, 3.321, 23.288], [2.973, 8.393, 19.634], [4.844, 8.573, 23.285], [9.869, 9.563, 12.401], [1.344, 7.102, 21.899], [4.842, 1.856, 21.895], [4.843, 7.104, 21.897], [3.091, 9.862, 23.648], [6.645, 8.414, 19.941], [8.353, 9.569, 19.569], [1.343, 2.868, 17.985], [8.45, 3.054, 17.632], [8.086, 9.795, 14.413], [10.075, 8.508, 19.419], [10.091, 7.424, 23.714], [3.093, 5.985, 22.191], [3.017, 0.448, 20.086], [1.28, 4.432, 19.515], [10.227, 0.78, 16.218], [6.638, 3.215, 19.598], [6.592, 5.988, 22.188], [3.052, 1.691, 18.404], [10.097, 2.171, 23.708], [8.319, 0.507, 18.019], [8.343, 8.576, 23.286], [4.973, 5.62, 18.028], [8.348, 4.58, 21.708], [1.347, 1.856, 21.889], [1.338, 9.828, 21.701], [4.801, 0.517, 18.375], [6.595, 9.868, 23.657], [10.265, 8.671, 16.043], [4.848, 9.829, 21.702], [10.098, 4.614, 23.666], [1.248, 9.479, 19.693], [3.093, 2.168, 23.715], [6.602, 5.742, 20.071], [2.075, 8.23, 17.059], [4.838, 4.578, 21.709], [4.842, 3.321, 23.29], [3.098, 3.219, 19.788], [6.593, 4.615, 23.659], [3.23, 6.922, 18.175], [6.61, 7.069, 18.444], [8.723, 9.848, 16.256], [3.148, 5.744, 19.965], [8.342, 7.105, 21.897], [10.095, 0.737, 22.182], [6.593, 2.174, 23.711], [1.343, 8.572, 23.286], [6.593, 0.739, 22.183], [3.095, 7.422, 23.717], [10.092, 9.866, 23.656], [8.344, 1.856, 21.895], [1.417, 6.849, 14.522], [1.465, 5.764, 17.95], [1.346, 3.32, 23.287], [1.343, 4.576, 21.706], [1.173, 9.19, 11.616], [8.11, 5.689, 17.955], [7.734, 4.635, 13.056], [8.222, 4.609, 16.323], [0.184, 2.558, 10.836], [3.177, 0.903, 16.323], [6.071, 1.159, 16.256], [7.856, 8.54, 17.642], [6.746, 6.229, 13.586], [0.453, 1.697, 12.787], [4.778, 4.403, 16.184], [0.56, 6.866, 16.447], [9.749, 5.504, 15.498], [6.482, 5.276, 15.475], [10.153, 5.767, 13.257], [4.457, 9.285, 12.029], [1.284, 4.032, 13.006], [4.751, 3.025, 17.839], [4.539, 0.171, 14.268], [1.47, 10.017, 16.273]]}, "structure_after_r2SCAN": {"cell_angstrom": [10.5, 10.5, 29.0], "elements": "O O Si O O O O O O Si Si O Si Si Si O O O Si O O O Si O O O Si Si O O Si O O O Si O Si O O Si O O O O O Si O Si O Si Si O O Si Si Si O O O O O Si O O O O Si Si O O O O Hf Hf O Hf O O Hf O Hf O O Hf Hf O Hf O Hf O O O O O O Hf O O O O O Hf O Hf O O Hf Hf O O Hf O O O O O O O O O Hf O O O O Hf O O Hf Hf Hf O O Hf O Hf Hf O O O O O Hf O Sc O O Sc O O O O Sc La Sc Sc O O La O O O O Sc", "tags": "10000100011111010100010000011110100100011101110110011100100100010010101011121212111122212122221111112211112121212221212212112212111122222222112211111111111111111111", "positions_angstrom": [[5.167, 4.106, 10.225], [2.27, 1.735, 8.473], [4.449, 5.534, 6.275], [8.019, 7.15, 5.283], [8.524, 3.012, 6.507], [10.206, 5.175, 10.536], [5.318, 6.712, 5.534], [0.569, 9.319, 8.723], [6.514, 10.289, 7.773], [2.898, 0.797, 9.677], [3.609, 9.583, 13.276], [5.688, 8.61, 9.686], [2.598, 4.558, 12.225], [4.529, 1.386, 15.084], [6.81, 8.898, 8.59], [6.916, 9.426, 11.755], [5.598, 1.404, 5.91], [8.336, 9.027, 9.215], [6.651, 0.181, 6.175], [6.735, 7.722, 7.48], [9.37, 0.597, 7.926], [4.833, 8.179, 17.575], [8.494, 4.187, 7.62], [1.124, 5.967, 8.398], [9.398, 8.479, 6.974], [2.342, 7.92, 7.252], [1.857, 1.486, 6.885], [9.688, 3.608, 10.238], [4.244, 1.492, 10.316], [1.981, 9.879, 13.34], [8.191, 9.147, 12.722], [7.057, 4.287, 8.32], [3.39, 5.697, 13.113], [2.818, 5.676, 6.181], [5.484, 4.293, 8.665], [3.514, 3.247, 12.038], [4.62, 2.615, 6.408], [8.17, 0.663, 5.738], [8.886, 5.684, 7.204], [7.626, 3.211, 12.281], [6.12, 2.58, 12.074], [8.705, 2.394, 13.152], [1.88, 10.378, 6.653], [3.36, 6.112, 15.675], [0.953, 7.361, 10.85], [1.084, 5.961, 10.034], [4.791, 5.529, 7.87], [2.93, 6.77, 14.271], [5.624, 7.103, 11.888], [1.972, 9.331, 7.886], [1.638, 6.504, 6.932], [2.313, 5.153, 10.717], [4.323, 2.937, 14.662], [4.791, 2.797, 11.147], [9.27, 1.555, 6.603], [6.573, 7.714, 5.861], [3.773, 8.164, 14.096], [0.367, 1.914, 6.326], [4.869, 4.063, 5.675], [8.175, 3.466, 10.773], [4.868, 2.918, 8.009], [9.285, 6.987, 6.321], [3.149, 9.836, 8.878], [8.176, 7.53, 13.1], [9.59, 3.572, 8.648], [6.321, 9.27, 5.388], [5.592, 8.587, 11.301], [9.541, 9.507, 8.23], [1.828, 0.439, 10.842], [3.066, 2.214, 6.088], [1.26, 0.347, 17.641], [0.346, 6.641, 5.93], [4.766, 4.308, 19.156], [8.335, 4.464, 19.098], [10.004, 0.522, 19.52], [3.016, 0.733, 21.698], [6.611, 0.473, 19.521], [8.265, 9.825, 21.219], [4.75, 9.534, 19.154], [6.514, 7.42, 23.233], [10.078, 1.778, 17.77], [9.952, 3.188, 19.203], [9.995, 5.629, 19.605], [6.444, 1.69, 17.789], [10.015, 5.981, 21.709], [3.011, 4.607, 23.183], [8.269, 3.316, 22.806], [2.929, 8.418, 19.247], [4.767, 8.568, 22.804], [9.674, 9.578, 12.146], [1.267, 7.097, 21.417], [4.764, 1.851, 21.413], [4.766, 7.099, 21.415], [3.013, 9.857, 23.166], [6.587, 8.422, 19.45], [8.294, 9.576, 19.094], [1.276, 2.925, 17.506], [8.359, 3.074, 17.153], [7.854, 9.957, 14.068], [10.016, 8.534, 18.839], [10.014, 7.419, 23.232], [3.016, 5.98, 21.71], [2.925, 0.459, 19.596], [1.196, 4.434, 19.058], [10.2, 0.86, 15.649], [6.561, 3.232, 19.138], [6.514, 5.983, 21.706], [2.972, 1.714, 17.944], [10.019, 2.166, 23.226], [8.285, 0.545, 17.559], [8.266, 8.571, 22.804], [4.88, 5.648, 17.63], [8.27, 4.575, 21.226], [1.27, 1.851, 21.407], [1.261, 9.822, 21.219], [4.738, 0.554, 17.919], [6.518, 9.863, 23.176], [10.168, 8.751, 15.547], [4.771, 9.824, 21.22], [10.02, 4.609, 23.184], [1.199, 9.504, 19.174], [3.015, 2.163, 23.233], [6.542, 5.759, 19.594], [1.887, 8.314, 16.784], [4.761, 4.573, 21.227], [4.765, 3.316, 22.808], [3.01, 3.225, 19.337], [6.516, 4.61, 23.178], [3.134, 6.956, 17.79], [6.522, 7.083, 17.954], [8.646, 9.924, 15.821], [3.064, 5.744, 19.52], [8.264, 7.1, 21.415], [10.017, 0.732, 21.7], [6.515, 2.169, 23.229], [1.266, 8.566, 22.804], [6.515, 0.734, 21.701], [3.018, 7.417, 23.235], [10.015, 9.861, 23.174], [8.267, 1.85, 21.413], [1.329, 6.978, 14.245], [1.361, 5.802, 17.553], [1.268, 3.315, 22.805], [1.266, 4.571, 21.224], [1.008, 9.268, 11.474], [8.014, 5.699, 17.472], [7.676, 4.726, 12.937], [8.1, 4.6, 15.837], [0.148, 2.561, 10.917], [3.114, 0.958, 15.887], [5.998, 1.278, 15.811], [7.761, 8.571, 17.139], [6.564, 6.29, 13.353], [0.389, 1.836, 12.974], [4.619, 4.481, 15.826], [0.363, 6.958, 16.199], [9.656, 5.587, 15.184], [6.305, 5.387, 15.185], [10.05, 5.991, 12.989], [4.166, 9.282, 11.764], [1.22, 4.163, 12.983], [4.66, 3.064, 17.402], [4.49, 0.294, 13.844], [1.383, 10.021, 15.765]]}, "run_times": ["melt and quench of 2 cells with the learned potential PET-MAD, 64 runs (164 atoms): 1,986 to 5,424 s each on 4 vCPUs (AMD EPYC, Intel Xeon).", "r²SCAN relaxation, 128 runs (164 atoms): 110 to 802 s each on 16 vCPUs (AMD EPYC, Intel Xeon).", "HSE06 single point, 4 runs (164 atoms): 373 to 626 s each on 16 vCPUs (AMD EPYC, Intel Xeon)."]}